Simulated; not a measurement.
{"formula": "NdZn3", "space_group": "Pnma", "property": "phonon-limited electrical resistivity", "method": {"name": "Harmonic phonons and their coupling to the electrons by linear response in r²SCAN, without spin–orbit coupling, and then the Boltzmann equation, whose result our own script scales to the converged plasma energy", "program": "our DFT code", "known_error": "In our tests it gave 0.35 to 1.6 times the measured resistivities of 37 compounds, and typically 0.85 times, but no crystal in those tests has 4f moments."}, "notes": ["The mesh of phonons stands for a supercell 11 Å wide. The electrons' smearing of 0.4 eV, with which the phonons were calculated, can hide a weak charge-density wave. For the sums over the Fermi surface, the phonons and their coupling were interpolated onto a much denser mesh.", "The resistivity that is given without an axis is the inverse of the conductivity's mean over directions, the mean free path is a mean too, and the plasma energy a root mean square.", "The 4f moments of Nd, which would scatter the carriers too, are left out.", "In our tests on 20 superconductors, λ in r²SCAN was typically 1.5 times the value inferred from experiment.", "The remaining notes are on the crystal's structure and ground state.", "Nd is calculated as trivalent, with its 4f electrons held in the core, so their moment and levels are left out. Its PAW file is pslibrary's, regenerated with an added f projector that was set by agreement with VASP."], "caution": "Some of these results are doubtful; see the notes after them.", "structure": {"cell": {"a": 6.705, "b": 4.494, "c": 10.226}, "sites": [["Nd", "4c", 0.2203, 0.25, 0.1531], ["Zn", "4c", 0.0907, 0.25, 0.8521], ["Zn", "4c", 0.2698, 0.25, 0.4515], ["Zn", "4c", 0.4648, 0.25, 0.8898]], "relaxed_in": "r²SCAN", "starting_structure": "a calculated one from the Materials Project"}, "values": {"resistivity_300K_microohm_cm": 76, "resistivity_by_axis_300K_microohm_cm": {"a": 74, "b": 80, "c": 73}, "resistivity_rise_300K_percent_per_K": 0.35, "resistivity_77K_microohm_cm": 15, "resistivity_of_8nm_wire_along_best_of_three_axes_300K_microohm_cm": 89, "current_weighted_mean_free_path_300K_nm": 2.8, "drude_lifetime_300K_fs": 5.9, "electronic_thermal_conductivity_by_wiedemann_franz_300K_W_per_m_K": 9.7, "plasma_energy_eV": 3.3, "plasma_energy_by_axis_eV": {"a": 3.3, "b": 3.2, "c": 3.4}, "root_mean_square_fermi_speed_1e6_m_per_s": 0.38, "states_of_both_spins_at_fermi_level_per_eV_per_atom": 0.55, "electron_phonon_coupling_lambda": 0.67, "transport_electron_phonon_coupling": 0.69, "phonon_energy_below_which_half_of_the_transport_coupling_lies_meV": 10, "phonon_energy_below_which_half_of_the_resistivity_at_77K_lies_meV": 9.3}, "ground_state": {"method": "r²SCAN", "program": "our DFT code", "energy_above_hull_meV_per_atom": 9, "magnetic_order_without_4f_moments": "none"}, "notes_on_the_results": {"notes": ["In μΩ cm, the resistivity is 1207 times the transport coupling, λ_tr, over the square of the plasma energy in eV, times 0.98 for how fully 300 K excites the phonons, and times 1.01 for the rest: the current favours the states that scatter least, and the bands change within kT of the Fermi level. The rise with temperature and the value at 77 K are by Ziman's formula, which at 77 K lay 10 to 80% above the full Boltzmann equation in our tests.", "The mean free path is so short that a real crystal's resistivity would begin to saturate, below the value given. The wire is a square one along c, the best of three directions at right angles, whose walls scatter every electron diffusely. Wires in other directions may differ: in our two tests on cubic metals, they gave up to 7% more in NiAl, and about twice as much in ReO₃.", "The mean free path isn't scaled to the converged plasma energy, and its convergence with the mesh for the Fermi surface wasn't checked. With an eighth of the points on the mesh for the Fermi surface, the resistivity comes out within 1%, and the wire's differs by 1%. The full mesh's density of states is within 3% of the converged one. The phonons' own mesh wasn't refined. At q = (0, 0, 0.5), q = (0, 0.5, 0.5), q = (0.5, 0, 0), q = (0.5, 0, 0.5), q = (0.5, 0.5, 0) and q = (0.5, 0.5, 0.5) in the reciprocal axes of the cell that is given, where a distortion would double the primitive cell, the phonons are merely interpolated, so an instability there could be missed."]}, "run_times": {"this_property": ["Our DFT code, r²SCAN single point (16 atoms, 36 k-points): 15 s on 4 vCPUs (Intel Xeon).", "Our DFT code, r²SCAN single point (16 atoms, 288 k-points): 19 s on 16 vCPUs (Intel Xeon).", "Our DFT code, r²SCAN relaxation (16 atoms, 126 k-points, 3 steps): 16 s on 16 vCPUs (Intel Xeon).", "Our DFT code, r²SCAN DFPT electron–phonon coupling with its ground state, Boltzmann resistivity and Eliashberg equations (16 atoms, 108 k-points, 4-point q-mesh, 2,048-point fine k- and q-mesh): 5.2 h on 60 vCPUs (Intel Xeon).", "Together these used 314 vCPU-hours."]}}